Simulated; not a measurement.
{"formula": "ZrNb2W", "space_group": "P4/mmm", "property": "optical response and colour of a metal", "method": {"name": "r²SCAN", "program": "dft", "known_error": "In our tests on 21 metals, its reflectance near 633 nm missed the measured one by 4 percentage points in the median, but by 19 to 28 in copper, TiN and AuAl₂, and in an earlier test by 38 in VN."}, "notes": ["The spectrum is that of independent particles, without local fields or spin–orbit coupling. The free electrons' damping isn't calculated, but taken as 0.1 eV. The transitions between bands are smeared by 0.1 eV, and their lifetimes, which would smooth peaks and dips, are left out.", "A reflectance is a flat surface's at normal incidence, and the colour is that of its mirror reflection in daylight. They and ε are means over polarisations. The film is free-standing and has that mean ε, and the sunlight is AM1.5G. The sphere is far smaller than the wavelength, and a value for a range is a mean over photon energy.", "The lowest plasmon is taken as the first energy at which ε₁ rises through zero with an ε₂ under 2, or under 5 if that zero is sharp. The strongest peak of energy loss can lie far higher. Over 8 eV ε₁ often grazes zero, so the plasmon can be many eV wide, and another zero could have counted. Its energy hasn't been tested against measurement."], "values": {"unscreened_plasma_energy_of_free_electrons_eV": 6.29, "least_unscreened_plasma_energy_over_polarisations_eV": 5.3, "polarisation_of_plasmon_and_onset": "across c", "lowest_plasmon_eV": 13.41, "interband_onset_eV": null, "reflectance_percent": {"450 nm": 56, "550 nm": 57, "633 nm": 62, "650 nm": 62}, "permittivity_at_633_nm": {"ε1": -5.1, "ε2": 25}, "interband_ε2": {"0.5 eV": 95, "0.75 eV": 41, "1 eV": 27, "1.25 eV": 26, "1.5 eV": 31, "2 eV": 24, "3 eV": 18, "5 eV": 19}, "plasmonic_quality_−ε1/ε2_at_633_nm": 0.21, "colour_CIELAB": {"L*": 81, "a*": 3, "b*": 2, "C*": 3}, "sunlight_absorbed_by_an_opaque_piece_percent": 34, "daylight_through_a_10_nm_film_percent": 19, "width_of_hyperbolic_range_eV": 0.0, "absorption_of_a_small_sphere_in_water_um2_per_um3": {"400 to 700 nm": 12, "700 to 1350 nm": 4.2}, "mean_interband_ε2_from_800_to_2500_nm": 38}, "structure": {"cell": {"a": 3.265, "c": 6.968}, "sites": [["Zr", "1a", 0, 0, 0], ["Nb", "2h", 0.5, 0.5, 0.2768], ["W", "1b", 0, 0, 0.5]], "relaxed_in": "r²SCAN", "starting_structure": "a calculated one from the Alexandria database"}, "ground_state": {"method": "r²SCAN", "program": "dft", "energy_above_hull_meV_per_atom": 118, "magnetic_order": "none"}, "notes_on_the_results": {"notes": ["The free electrons' plasma energy is 6.29 eV (6.7 across c and 5.3 along c). The plasmon is given for light polarised across c, where the crystal conducts best. That polarisation's ε₁ first rises through zero at 3.65 eV, but with an ε₂ of 14 that is too damped to count as a plasmon. The lowest zero that is sharp, or has little loss, is the plasmon at 13.41 eV.", "Up to 8 eV, the mean ε₂ of the transitions between bands has a local peak of 22 at 4.7 eV. For light polarised across c, the ε₂ of the transitions between bands is already over 1 at 0.3 eV, the lowest energy that is looked at, so no onset is given. A clear window, in which it stays under 1 just above the plasmon, is looked for only where the plasmon lies under 5 eV.", "At 633 nm, by axis, ε is −8.4 + 23i across c and 1.4 + 29i along c. Depending on the polarisation, it reflects 64% across c and 59% along c, a contrast of 5 points.", "Between 0.5 and 5 eV, a small sphere of it in water absorbs with its most prominent peak at 3.64 eV, where its cross-section for each volume is 27 μm² per μm³ and ε is −0.09 + 14i. The sphere's plasmon needs ε₁ near −3.5 and a small ε₂.", "From 1.19 eV to 1.64 eV, ε₁ is negative for one polarisation and positive for another, and that is the widest of several such stretches. But to count as hyperbolic it has to be larger in size than ε₂ in both, and no such range is 0.05 eV wide. Within that stretch it comes nearest at 1.36 eV, where ε is −15 + 31i across c and 14 + 29i along c."]}, "run_times": {"this_property": ["r²SCAN single point with independent-particle optics (4 atoms, 784 k-points, 196-point k-mesh for the optics, 71 bands, k·p interpolation between the k-points): 31 s on 4 vCPUs (AMD EPYC)."]}}